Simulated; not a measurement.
{"formula": "La2SnAs", "space_group": "Cmcm", "property": "optical response and colour of a metal", "method": {"name": "r²SCAN+rVV10", "program": "dft", "known_error": "In our tests on 21 metals, its reflectance near 633 nm missed the measured one by 4 percentage points in the median, but by 19 to 28 in copper, TiN and AuAl₂, and in an earlier test by 38 in VN."}, "notes": ["The spectrum is that of independent particles, without local fields or spin–orbit coupling. The free electrons' damping isn't calculated, but taken as 0.1 eV. The transitions between bands are smeared by 0.1 eV, and their lifetimes, which would smooth peaks and dips, are left out.", "A reflectance is a flat surface's at normal incidence, and the colour is that of its mirror reflection in daylight. They and ε are means over polarisations. The film is free-standing and has that mean ε, and the sunlight is AM1.5G. The sphere is far smaller than the wavelength, and a value for a range is a mean over photon energy.", "r²SCAN+rVV10 misplaces the f levels of La, so the transitions from or to them are unreliable.", "The lowest plasmon is taken as the first energy at which ε₁ rises through zero with an ε₂ under 2, or under 5 if that zero is sharp. The strongest peak of energy loss can lie far higher. Over 8 eV ε₁ often grazes zero, so the plasmon can be many eV wide, and another zero could have counted. Its energy hasn't been tested against measurement."], "values": {"unscreened_plasma_energy_of_free_electrons_eV": 2.16, "least_unscreened_plasma_energy_over_polarisations_eV": 1.67, "polarisation_of_plasmon_and_onset": "along c", "lowest_plasmon_eV": 12.75, "interband_onset_eV": null, "reflectance_percent": {"450 nm": 38, "550 nm": 40, "633 nm": 39, "650 nm": 39}, "permittivity_at_633_nm": {"ε1": 9.0, "ε2": 11}, "interband_ε2": {"0.5 eV": 17, "0.75 eV": 14, "1 eV": 14, "1.25 eV": 15, "1.5 eV": 8.2, "2 eV": 11, "3 eV": 12, "5 eV": 7.7}, "colour_CIELAB": {"L*": 69, "a*": 0, "b*": 1, "C*": 1}, "sunlight_absorbed_by_an_opaque_piece_percent": 60, "daylight_through_a_10_nm_film_percent": 35, "width_of_hyperbolic_range_eV": 0.0, "absorption_of_a_small_sphere_in_water_um2_per_um3": {"400 to 700 nm": 12, "700 to 1350 nm": 6.1}, "mean_interband_ε2_from_800_to_2500_nm": 13}, "structure": {"cell": {"a": 4.58, "b": 24.538, "c": 4.388}, "sites": [["La", "4c", 0, 0.0689, 0.25], ["La", "4c", 0, 0.3111, 0.25], ["Sn", "4c", 0, 0.458, 0.25], ["As", "4c", 0, 0.1892, 0.25]], "relaxed_in": "r²SCAN+rVV10", "starting_structure": "a calculated one from the Alexandria database"}, "ground_state": {"method": "r²SCAN+rVV10", "program": "dft", "energy_above_hull_meV_per_atom": 20, "magnetic_order": "none"}, "notes_on_the_results": {"notes": ["The free electrons' plasma energy is 2.16 eV (1.9 along a, 1.7 along b and 2.8 along c). The plasmon is given for light polarised along c, where the crystal conducts best. That polarisation's ε₁ first rises through zero at 0.59 eV, but with an ε₂ of 17 that is too damped to count as a plasmon. The lowest zero that is sharp, or has little loss, is the plasmon at 12.75 eV.", "Up to 8 eV, the mean ε₂ of the transitions between bands has a local peak of 13 at 3.5 eV. For light polarised along c, the ε₂ of the transitions between bands is already over 1 at 0.3 eV, the lowest energy that is looked at, so no onset is given. A clear window, in which it stays under 1 just above the plasmon, is looked for only where the plasmon lies under 5 eV.", "At 633 nm, by axis, ε is 6.8 + 8.1i along a, 13 + 11i along b and 6.9 + 14i along c. Depending on the polarisation, it reflects 32% along a, 40% along b and 43% along c, a contrast of 10 points by the unrounded values.", "Between 0.5 and 5 eV, a small sphere of it in water absorbs with its most prominent peak at 1.40 eV, where its cross-section for each volume is 8.8 μm² per μm³ and ε is 3.1 + 9.6i for the polarisation that absorbs most. By 5 eV that cross-section has risen further, to 53. The sphere's plasmon needs ε₁ near −3.5 and a small ε₂.", "From 3.58 eV to 5.75 eV, ε₁ is negative for one polarisation and positive for another, and that is the widest of several such stretches. But to count as hyperbolic it has to be larger in size than ε₂ in both, and no such range is 0.05 eV wide. Within that stretch it comes nearest at 5.52 eV, where ε is 1.3 + 9.1i along a, 0.12 + 8.1i along b and −0.92 + 7.6i along c."]}, "run_times": {"this_property": ["r²SCAN+rVV10 single point with independent-particle optics (8 atoms, 240 k-points, 167 bands, k·p interpolation between the k-points): 2.5 min on 4 vCPUs (AMD EPYC)."]}}